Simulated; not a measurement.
{"step": "CNH2* → NH2* + C*", "face": "tetragonal MoSi₂(112)", "about": "Part of a network of reactions for the thermal atomic layer deposition of MoSi2 on itself. The slab was cut from the crystal at rev-vdW-DF2's lattice (a = 3.215, c = 7.867 Å), and is 8.3 Å thick, with its lowest 57% of atoms held and Si outermost. In rev-vdW-DF2 it had the lowest surface energy of 19 endings of 9 low-index faces that aren't polar, each in its smallest cell, at chemical potentials midway between those of the film's equilibria with its two neighbouring solids. In rev-vdW-DF2's tests of this slab with Cl, CO and an adatom, a finer k-mesh than the energies' moved an energy of adsorption by up to 0.02 eV (1.8%), a wider cell (where the site was the same) by 0.03 eV (2.3%), and more held layers by 0.09 eV (7.4%), where the percentages are of those energies' mean size. Its outer atoms shift off their symmetric places, in patterns that lie within 0.02 eV a cell of one another. The film is taken to be this form of the crystal, though it may grow in another, or be amorphous.", "method": "Plane-wave PAW DFT in our DFT code. rev-vdW-DF2 made the structures and vibrations, from starts that learned potentials proposed, and r²SCAN+rVV10, optB88-vdW and RPBE are single points on those structures. optB88-vdW is close kin to rev-vdW-DF2, so their agreement shows little, and RPBE has no dispersion, so it binds large fragments too weakly. A star marks what is adsorbed. Each fragment is alone in its cell on a clean face, where a film that grows is crowded and rough. Energies are electronic, with no zero-point energy unless they say so. The slab is Mo24Si60, with its lowest 48 atoms held, in a cell of 1.24 nm² by 25 Å, with a dipole correction. Its k-mesh is 2×2 shifted for structures and 3×3 for energies, which are extrapolated from a Gaussian smearing of 0.2 eV. Each energy had a search for lower electronic states. rev-vdW-DF2's also tested for a magnet, and the other methods have spin only where it found one. Wavenumbers are with the slab held still, so by the reduced mass the stretch of a bond to one of its atoms is too low, by up to about half where that atom is much the lighter. Reactants and products are each at their lowest found, and apart, from runs that aren't among those timed here. Atoms count as bonded within 1.22 times the sum of their covalent radii plus 0.1 Å, and hollows of different stacking aren't told apart.", "search": "The learned potential PET-MAD began 18 scans and 40 guesses with the bonds half made, and refined the lowest, which it also tried at 24 other places. Another learned potential climbed from 32 copies of the lowest tops. DFT tried 3 of the lowest paths, and a lower one may exist. Moves between sites and conformers are taken to be faster than the step. One calculator jumped between all these structures, which is the likely cause of any warning on its trajectory's energy.", "known_errors": ["Against 15 barriers of small molecules on Ru, Rh, Ir and NiAl, derived from measurements (three are those of functionals that match molecular beams, one of them RPBE), the mean absolute error was 0.41 eV (46% of the mean size) in rev-vdW-DF2, 0.50 (55%) in r²SCAN+rVV10, 0.35 (39%) in optB88-vdW and 0.16 (18%) in RPBE. On average rev-vdW-DF2 put the 7 from the gas 0.56 eV (77%) too low, the 5 splittings on the surface 0.29 eV (31%) too low and the 3 recombinations 0.28 eV (22%) too high. In rev-vdW-DF2, 29 differences between them of over 0.2 eV (0.87 on average) were 58% off, and 86% had the right sign. So rev-vdW-DF2 missed our pass mark (0.2 eV and 25%, with differences under 50% off and 85% right in sign). RPBE met it. Trends between faces are barely tested. No measured case had a halogen, a precursor or a large ligand, or was on Mo or a silicide.", "A random 162 steps were searched again on PET-MAD alone, about three times as hard and from another seed. In rev-vdW-DF2 its top was over 0.1 eV lower (about 14% of a typical barrier) in 24, and that much higher in 11. Only 10 of the lower ones were converged saddles that lead to the products, and those were at most 0.5 eV lower.", "As a test of the program alone, VASP made r²SCAN+rVV10 single points on the same structures for 1099 steps of smaller fragments without spin. Its barriers differed from our DFT code's by a mean 0.004 eV (0.6% of their mean size), and by at most 0.03."], "outcome": "The top is a saddle that was converged on DFT's forces, with a negative curvature along its mode. DFT relaxations from its two sides gave the structures before and after it. Those could stop at 0.05 eV/Å, so either may be a shelf and no true minimum.", "top_above_the_reactants_eV": {"rev-vdW-DF2": 1.1, "r²SCAN+rVV10": 1.18, "optB88-vdW": 1.05, "RPBE": 1.18, "range": "0.13 eV, 12% of their mean size (0.13 eV without RPBE)"}, "reaction_energy_eV": {"rev-vdW-DF2": -0.27, "r²SCAN+rVV10": -0.33, "optB88-vdW": -0.35, "RPBE": -0.29, "range": "0.08 eV, 26% of their mean size (0.08 eV without RPBE)", "signs": "agree"}, "rates": {"about": "By transition-state theory, at kT/h over the highest in free energy of the top and the two sides, with no tunnelling, diffusion or count of equivalent paths. Where two fragments meet, a constant is per site, and is to be multiplied by both coverages. The adsorbate's atoms vibrate harmonically on a rigid slab, with imaginary modes and those under 50 cm⁻¹ raised to that, which understates the entropy of what is loosely bound.", "°C": [200, 300, 400], "forward": {"rev-vdW-DF2_zero_point_change_to_the_top_eV": -0.05, "rev-vdW-DF2_prefactor_over_the_top_at_300_°C_per_s": "2.7e+12", "log10_rate_constant_per_s": {"rev-vdW-DF2": [1.3, 3.3, 4.6], "r²SCAN+rVV10": [0.4, 2.5, 4.0], "optB88-vdW": [1.8, 3.6, 5.0], "RPBE": [0.5, 2.6, 4.0], "range": [1.4, 1.1, 1.0], "range_without_RPBE": [1.4, 1.1, 1.0]}}, "backward": {"rev-vdW-DF2_zero_point_change_to_the_top_eV": 0.01, "rev-vdW-DF2_prefactor_over_the_top_at_300_°C_per_s": "1.2e+12", "log10_rate_constant_per_s": {"rev-vdW-DF2": [-2.6, -0.1, 1.7], "r²SCAN+rVV10": [-4.1, -1.3, 0.7], "optB88-vdW": [-3.0, -0.4, 1.4], "RPBE": [-3.6, -0.9, 1.0], "range": [1.5, 1.2, 1.0], "range_without_RPBE": [1.5, 1.2, 1.0]}}}, "in_rev-vdW-DF2": {"apart": {"CNH2*": "C to 1 Mo and 2 Si", "C*": "C to 1 Mo and 2 Si", "NH2*": "N to 1 Si"}, "along_the_path": {"before": {"eV_against_the_top_on_the_structures_mesh": -1.11, "parting_C1–N2_Å": 1.38, "bonded": "C to 1 Mo and 2 Si"}, "top": {"eV_against_the_top_on_the_structures_mesh": 0.0, "parting_C1–N2_Å": 1.98, "bonded": "C to 1 Mo and 2 Si; N to 1 Si"}, "after": {"eV_against_the_top_on_the_structures_mesh": -1.4, "parting_C1–N2_Å": 3.51, "bonded": "C to 1 Mo and 2 Si; N to 1 Si"}}, "at_the_top": {"bonds_to_the_slab_Å": {"C1–Si(s)": [1.83, 1.9], "C1–Mo(s)": [2.17], "N2–Si(s)": [1.88]}, "own_bonds_Å": {"N2–H3": 1.03, "N2–H4": 1.03}, "bader_charge_e": -2.05, "bader_charges_e": {"C1": -1.6, "N2": -1.2, "H3": 0.38, "H4": 0.37}, "work_function_eV": {"clean": 4.58, "with_it": 4.07}, "d_band_centre_of_the_bonded_atoms_when_clean_eV": -0.28, "largest_move_of_a_slab_atom_Å": 0.49, "wavenumbers_cm-1": "399i 155 404 425 475 529 709 813 828 1490 3286 3422", "structure_Å": "C1 0.00 0.00 0.56; N2 -1.25 -1.08 1.65; H3 -1.74 -0.33 2.14; H4 -0.84 -1.73 2.33; Mo(s) -1.20 0.19 -1.23; Si(s) 1.36 -0.82 -0.35; Si(s) 0.27 1.85 0.21; Si(s) -2.15 -1.67 0.10"}}, "doubts": ["Some of these results are doubtful; see the notes after them."], "notes_on_the_results": {"doubts": ["C* moves distant atoms of the slab by up to 0.43 Å, so its energy may include a change of the face itself."]}, "run_times": ["a search for a fragment's poses with the learned potential PET-MAD (88 atoms): 194 s on 16 vCPUs (AMD EPYC).", "a search for a step's saddles with the learned potential PET-MAD (88 atoms): 627 s on 16 vCPUs (AMD EPYC).", "rev-vdW-DF2 search for a saddle and its ends in our DFT code, with the learned potential PET-MAD choosing the steps, 2 runs (88 atoms): 582 to 798 s each on 16 vCPUs (AMD EPYC).", "rev-vdW-DF2 relaxation of a slab in our DFT code (84 atoms): 23 s on 16 vCPUs (AMD EPYC).", "rev-vdW-DF2 single point on a slab in our DFT code, with a search for lower electronic states, 3 runs (84 to 88 atoms): 16 to 294 s each on 16 vCPUs (AMD EPYC).", "r²SCAN+rVV10 single point on a slab in our DFT code, with a search for lower electronic states, 2 runs (84 to 88 atoms): 92 to 138 s each on 16 vCPUs (AMD EPYC).", "optB88-vdW single point on a slab in our DFT code, with a search for lower electronic states, 2 runs (84 to 88 atoms): 29 to 36 s each on 16 vCPUs (AMD EPYC).", "RPBE single point on a slab in our DFT code, with a search for lower electronic states, 2 runs (84 to 88 atoms): 41 to 43 s each on 16 vCPUs (AMD EPYC).", "searches for saddles and their ends with a learned potential, and not DFT (88 atoms): 40 s on one shared H100.", "rev-vdW-DF2 force constants of an adsorbate by finite differences in our DFT code (88 atoms): 372 s on 16 vCPUs (AMD EPYC)."]}